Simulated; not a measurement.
{"material": "amorphous Bi₅₈W₁₈Nb₁₂Ta₁₂ oxide", "nominal_atomic_percent": {"Bi": 19.27, "Nb": 3.99, "O": 66.78, "Ta": 3.99, "W": 5.98}, "how_its_cells_were_made": "The learned potential PET-MAD-S 1.6 cooled 6 melts of about 100 atoms (starting temperature 3500 to 3900 K) at 76 to 86 K/ps, with its pressure corrected to DFT's, to 45% of their starting temperature, and then to 300 K in a few ps. VASP, in r²SCAN+rVV10 without spin, then relaxed each glass's atoms and volume at 0 K. Springs kept the hot anions from pairing. So fast a quench leaves more disorder than a real glass has, and the composition may really crystallise or unmix.", "cell": "Number 4 of 5. One cell's values scatter about the glass's.", "atoms_in_the_cell": {"Bi": 20, "Nb": 4, "O": 68, "Ta": 4, "W": 6}, "structure": {"method": "A learned potential's quench, last relaxed in r²SCAN+rVV10 by our DFT code.", "cubic_cell_side_angstrom": 11.935, "positions_angstrom": {"Bi": [[0.4, 7.66, 6.68], [6.04, 7.12, 2.99], [1.74, 10.78, 5.92], [4.93, 1.37, 5.88], [3.33, 6.57, 0.45], [7.76, 3.73, 4.62], [10.58, 4.18, 7.94], [3.85, 10.3, 2.55], [11.69, 5.58, 0.79], [7.02, 11.21, 8.31], [2.64, 2.5, 0.07], [8.8, 8.88, 4.92], [9.05, 11.41, 0.31], [3.78, 11.82, 9.45], [2.05, 7.29, 3.52], [2.18, 1.35, 3.36], [6.39, 9.11, 10.9], [11.65, 10.96, 8.91], [7.77, 3.3, 0.66], [10.32, 1.89, 2.75]], "Nb": [[11.07, 5.2, 4.33], [2.09, 4.36, 5.77], [5.63, 0.76, 1.25], [10.31, 0.67, 6.18]], "O": [[3.73, 8.11, 1.81], [2.95, 2.84, 9.49], [1.8, 0.72, 10.94], [6.49, 5.1, 3.53], [1.45, 7.42, 11.36], [10.0, 11.93, 7.9], [3.78, 8.2, 10.47], [4.4, 1.32, 11.84], [9.85, 6.46, 9.26], [6.49, 3.86, 9.94], [1.67, 5.93, 1.73], [7.32, 1.16, 0.4], [9.53, 8.36, 7.35], [4.02, 0.59, 2.57], [2.82, 2.74, 6.68], [1.73, 8.72, 5.34], [10.7, 7.44, 1.53], [7.76, 10.7, 10.61], [5.42, 10.39, 9.54], [6.89, 0.63, 5.76], [1.89, 0.67, 7.96], [10.63, 2.44, 6.7], [2.68, 10.68, 0.88], [9.17, 1.51, 4.73], [4.55, 5.66, 2.14], [5.03, 0.08, 7.66], [11.55, 10.94, 1.44], [2.54, 10.14, 9.04], [6.51, 0.68, 3.03], [5.59, 10.86, 0.99], [1.01, 8.73, 2.4], [0.2, 3.38, 11.65], [5.61, 2.9, 7.33], [0.11, 2.23, 9.26], [10.91, 5.39, 6.26], [0.02, 0.22, 5.47], [10.37, 9.39, 9.72], [2.1, 11.13, 3.74], [5.58, 2.89, 4.39], [8.49, 3.02, 2.68], [7.28, 10.09, 3.98], [9.15, 11.03, 5.49], [9.05, 5.66, 0.87], [9.24, 5.26, 4.23], [11.88, 6.84, 4.12], [11.12, 0.35, 11.06], [0.64, 3.88, 4.74], [9.12, 0.1, 2.6], [0.98, 4.04, 7.61], [9.92, 2.12, 0.6], [7.4, 8.4, 9.04], [8.27, 3.86, 7.63], [8.66, 7.9, 11.26], [11.25, 4.42, 2.52], [9.59, 2.93, 10.12], [1.32, 1.18, 1.44], [3.46, 4.45, 4.5], [10.62, 9.37, 3.97], [8.31, 7.6, 2.98], [2.0, 6.13, 6.18], [9.3, 9.41, 1.32], [7.36, 1.31, 8.99], [5.8, 3.03, 1.61], [1.5, 7.68, 8.64], [3.21, 3.09, 2.23], [0.91, 9.91, 10.96], [0.15, 9.87, 7.13], [6.76, 7.26, 1.02]], "Ta": [[4.76, 3.93, 2.99], [11.15, 9.22, 2.22], [1.12, 11.39, 0.25], [7.83, 11.9, 4.14]], "W": [[2.09, 8.57, 10.06], [1.75, 2.45, 8.29], [10.98, 2.21, 10.92], [6.97, 3.0, 8.51], [9.23, 8.09, 9.07], [8.68, 7.39, 1.07]]}}, "density": {"method": "The volume that VASP's r²SCAN+rVV10 gave after the learned potential's quench.", "known_error": "It was 4% from the measured density (root mean square) in 45 oxide glasses and dense films.", "g_per_cm3": 7.29}, "thermal_conductivity": {"method": "Calculated by the harmonic theory of Allen and Feldman, in r²SCAN+rVV10 without spin, by our plane-wave PAW DFT code. That relaxed the cell's atoms again at its volume, to 0.003 eV/Å, and found its force constants by perturbation theory, at 500 eV and Γ. They were interpolated to 4×4×4 wavevectors, with the long-ranged forces of the Born charges. A mode's diffusivity sums its couplings to the others by the heat flux, and we gave that sum's delta function a Gaussian's standard deviation of 0.9 meV, which is four spacings of the lower half of the modes. The modes have Bose–Einstein statistics, and the structure is frozen at every temperature. Anharmonicity, the long free paths of sound waves, any electrons' heat and a film's interfaces are left out.", "known_error": "It usually reads low, and it failed its check on films. For about 55 bulk oxide glasses at room temperature, it gave a median 0.8 of the measured value, and 0.65 to 1.1 for eight in ten. About a quarter of those were measured as diffusivities, which we multiplied by our own heat capacities. For 19 oxide and nitride films the median was 0.8 too, but that range was 0.5 to 1.6, and it predicted the changes between one laboratory's films no better than assuming none. In–Zn and In–Ga–Zn oxides read 0.45 to 0.75, and no oxide of Hf or Zr could be checked. Other temperatures are nearly unchecked, and the cold values can be much lower still, as Si₃N₄'s was at 100 K.", "at_300_k_w_per_m_k": 0.483, "along_x_y_and_z_at_300_k_w_per_m_k": [0.498, 0.445, 0.506], "by_temperature_w_per_m_k": {"100 K": 0.261, "150 K": 0.343, "200 K": 0.405, "250 K": 0.45, "300 K": 0.483, "400 K": 0.525, "500 K": 0.549, "600 K": 0.564}}, "dielectric_response": {"method": "Perturbation theory in r²SCAN+rVV10 by our DFT code, on a shifted 2×2×2 mesh, with the ions' part from the harmonic modes at Γ. One soft mode can dominate that part in a cell.", "known_error": "These weren't themselves checked against measurements. In 356 oxide cells both constants were a median 2% above those of a method in VASP, whose static constant erred by about 25% against measured oxides. That one was 1.6 to 1.8 times too high for five of nine films with much La or Zr, and only 0.4 to 0.6 of the four highest measured constants, those of Nb₂O₅, SrTa₂O₆, LaLuO₃ and a bismuth borate.", "electronic_dielectric_constant": 4.55, "static_dielectric_constant": 27.4, "mean_born_charges_e": {"Bi": 4.24, "Nb": 5.67, "O": -2.44, "Ta": 6.05, "W": 5.65}}, "notes_on_the_results": {"remarks": ["One melt gave no relaxation. The relaxation stalled."]}, "run_times": ["r²SCAN+rVV10 relaxation, perturbation theory with a field and Allen–Feldman sums in our DFT code (102 atoms): 823 s on 16 vCPUs (AMD EPYC)."]}